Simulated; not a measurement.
{"material": "amorphous SiO₂/largely crystalline HfO₂ with an oxide layer of W, at 10.9×10¹⁴ cations/cm²", "family": "thinner and thicker dipole layers between amorphous silica and largely crystalline hafnia", "design": {"dopant": "W", "codopant": null, "share": 50, "cations": 12}, "added_cations_1e14_per_cm2": {"W": 10.88}, "method": "Learned potentials made this structure. NEP89 quenched the two films, and PET-MAD relaxed them, and then, with every mass set to 25 u, melted the middle of the stack at 5000 K, held it at 3200 K for 4.5 ps, cooled it to 1400 K in 9 ps and then to 100 K, and relaxed it. r²SCAN at 500 eV (PAW, Γ point, dipole correction) then relaxed it for up to 12 steps, towards 0.12 eV/Å. Atoms tagged 0 stayed where the potentials put them, and those tagged 2 moved as one body. The undoped stacks' and crystalline oxides' values were calculated beforehand in the DFT code, with the same PAW files. A threshold shift is the vacuum step of a blank, which is the same stack with a layer of HfO₂, less this stack's. Each film's order is measured by the strongest Bragg peak of its outermost 12 cations, which is 1 in a perfect crystal. With only that many atoms, even a glass has a sizeable peak by chance. They are mostly atoms that are held during the melt, so either film can be less ordered nearer the layer. A cell counts only if a chain of bonds to oxygen joins the silica to the hafnia. By our own rule, a bond is within 1.25 times the sum of two covalent radii, or 3.1 Å for Ag, Cd, Hg, Tl, Pb, Bi and Po. This test wasn't applied to the blank's cells, or to those of the check against measurements. The blank's layer has as many cations as this one. What HSE06 adds to the blank is taken from a blank with eight.", "check_against_measurements": "At this dose the method failed its check. With La, Al and Y, mean shifts from the blank were 0.37 V off, where predicting no shift gives 0.29, though the three came out in the measured order. From the stack with no layer, which wasn't the check's zero, they were 0.20 V off. The measured values were interpolated or scaled from other doses, and the other elements and quantities are unchecked at this one. No measured shift was compared for W.", "limits": "There is no silicon channel, gate metal or fixed charge, and the layer was put at the interface by hand. The potentials have no explicit long-range electrostatics. PET-MAD's energies favour large dipoles more than r²SCAN's do, so it probably exaggerates differences between layers. The slab's free faces can set its gap. The melt's height is fixed by an assumed volume for each oxide, which the added thickness mostly repeats.", "zero_of_the_shifts": "The blank only adds HfO₂ to HfO₂, which should shift nothing, yet its vacuum step lies 0.41 ± 0.05 V from that of the stack with no layer, for an unknown cause. So the zero of these shifts is unsure by about that much, and those from the blank were mostly more negative than the measured ones. This layer's mean shift is negative from the blank and positive from the stack with no layer, so the calculation doesn't show which way it moves a threshold.", "threshold_shift_of_all_cells_V": {"mean": -0.392, "standard_error": 0.086, "cells": 108, "mean_from_the_stack_with_no_layer": 0.01}, "r2SCAN": {"vacuum_step_hafnia_less_silica_eV": 0.133, "slab_gap_eV": 1.492, "highest_filled_state_shares": {"O": 0.94, "Si": 0.0, "Hf": 0.06, "W": 0.0}, "lowest_empty_state_shares": {"O": 0.36, "Si": 0.02, "Hf": 0.0, "W": 0.62}, "threshold_shift_V": -2.116, "largest_force_left_eV_per_angstrom": 0.11, "dopants": {"W": {"effective_coordination_number": 4.35, "oxygen_bond_angstrom": 1.821, "share_of_its_oxygens_on_Si": 0.22, "share_of_its_oxygens_on_Hf": 0.28}}, "strongest_Bragg_peak_of_the_outermost": {"Hf": 1.0, "Si": 0.71}, "fewest_bonds_to_cut_to_part_the_films": 3, "Si_O_Si_bridges": 43, "oxygens_on_one_Si": 10, "O_O_bonds": 0}, "structure_from_the_learned_potentials": {"cell_angstrom": [10.5, 10.5, 33.0], "elements": "O Si O O O O O O O O O O O Si Si Si O O Si Si O O O O Si Si O Si Si O Si O Si O O O O Si O Si Si O O O Si O O O O O Si O O O O O O O Si O Si O Si O O Si Si Si Si O O O Hf O O Hf Hf O O O O O O O O O O O O Hf O O O Hf O Hf O O O O O O Hf O Hf O O Hf Hf Hf O O Hf O O O Hf Hf O O O O Hf O Hf Hf O Hf O Hf O Hf O O Hf Hf O O O Hf O O O Hf O W O W O O O W O O O W O O O O W W O W O O O O O O W W O W W O O O O O O O O O O O O O W O O O", "tags": "011001110001000011001101111100011001001110000010100101100001111000110011111211222221112122211112112122211122112122221122112121221122211222111212111111111111111111111111111111111111111111111111", "positions_angstrom": [[9.02, 7.674, 6.152], [10.017, 8.242, 11.462], [3.432, 7.685, 10.579], [6.569, 7.898, 8.762], [5.704, 0.952, 7.804], [8.978, 9.476, 15.38], [10.25, 9.773, 11.973], [2.33, 1.745, 9.898], [7.184, 9.766, 6.214], [5.627, 4.313, 5.586], [6.888, 3.154, 7.47], [1.29, 3.249, 11.758], [9.786, 10.264, 6.112], [10.114, 6.482, 6.49], [3.222, 9.884, 6.432], [6.782, 3.162, 5.842], [0.228, 5.609, 20.389], [10.221, 5.25, 12.269], [4.653, 4.762, 6.852], [9.652, 3.538, 6.126], [5.785, 6.173, 10.564], [0.762, 7.607, 10.701], [3.261, 10.345, 7.984], [5.665, 2.378, 9.886], [6.141, 6.79, 12.033], [2.075, 6.927, 10.032], [2.022, 9.746, 10.175], [9.084, 6.06, 13.044], [9.175, 4.836, 8.748], [6.327, 1.685, 5.352], [5.993, 0.391, 6.28], [7.302, 10.039, 10.318], [3.404, 9.281, 10.897], [0.166, 2.249, 5.985], [3.303, 5.57, 6.427], [7.895, 9.867, 13.03], [5.41, 5.811, 7.817], [2.508, 6.942, 6.844], [4.442, 10.456, 10.403], [5.023, 1.391, 11.018], [7.798, 8.772, 9.442], [2.224, 7.022, 8.436], [3.272, 8.268, 6.352], [9.987, 6.098, 8.082], [8.67, 9.215, 6.642], [1.891, 0.118, 5.811], [8.724, 7.951, 10.512], [4.352, 3.371, 7.688], [6.03, 0.795, 12.135], [10.084, 5.055, 5.68], [0.534, 0.724, 6.514], [9.98, 4.284, 10.018], [1.067, 7.062, 6.132], [1.964, 0.901, 12.578], [8.007, 3.751, 16.469], [8.748, 9.251, 8.264], [8.274, 3.358, 5.27], [9.363, 3.619, 7.71], [5.638, 2.512, 8.277], [3.925, 2.311, 11.782], [6.799, 9.896, 11.86], [5.073, 6.486, 13.262], [0.613, 4.567, 11.13], [4.597, 10.316, 5.712], [0.81, 0.624, 8.144], [6.348, 6.304, 9.017], [2.34, 2.079, 11.5], [9.342, 8.579, 16.692], [2.168, 0.381, 9.034], [7.698, 5.417, 9.012], [6.096, 8.424, 11.938], [1.89, 5.396, 10.526], [0.309, 7.943, 22.131], [7.143, 5.978, 23.623], [8.946, 8.925, 22.002], [1.939, 0.841, 27.297], [1.982, 10.324, 23.667], [10.488, 3.628, 24.077], [3.688, 7.24, 27.728], [3.688, 10.047, 27.669], [7.187, 10.049, 27.677], [7.19, 1.99, 27.727], [3.689, 4.797, 27.674], [7.181, 8.818, 23.941], [6.315, 4.062, 21.38], [4.528, 2.638, 19.805], [8.929, 4.844, 25.721], [1.924, 6.649, 22.11], [8.938, 7.565, 25.913], [8.938, 0.843, 27.299], [5.437, 10.092, 25.716], [9.773, 7.096, 16.29], [9.568, 6.572, 22.913], [5.216, 0.159, 23.735], [3.75, 9.09, 24.015], [1.939, 6.092, 27.301], [0.374, 8.322, 20.085], [3.855, 4.578, 21.801], [8.928, 10.093, 25.715], [8.062, 6.202, 20.686], [7.187, 4.8, 27.682], [5.438, 4.844, 25.72], [5.44, 0.842, 27.301], [1.605, 3.529, 21.43], [5.186, 5.192, 23.441], [5.046, 9.844, 21.849], [3.688, 1.988, 27.727], [0.19, 3.428, 26.201], [0.047, 2.252, 21.413], [3.706, 7.785, 22.361], [1.936, 4.839, 25.719], [1.453, 1.679, 17.51], [3.691, 8.678, 26.198], [1.94, 2.313, 25.91], [5.439, 7.565, 25.916], [1.936, 10.088, 25.714], [2.323, 5.266, 20.718], [9.01, 4.789, 23.66], [0.186, 10.047, 27.667], [0.19, 7.24, 27.727], [3.493, 1.122, 24.009], [0.171, 9.184, 23.948], [0.189, 8.677, 26.197], [9.026, 3.765, 21.653], [7.189, 3.433, 26.204], [8.73, 10.142, 23.581], [7.19, 7.241, 27.73], [3.69, 3.429, 26.201], [3.529, 7.118, 20.077], [7.286, 2.373, 22.325], [0.19, 1.988, 27.726], [8.937, 6.094, 27.304], [5.441, 2.315, 25.915], [2.031, 9.143, 22.08], [7.434, 7.443, 22.336], [5.44, 6.093, 27.305], [8.939, 2.317, 25.913], [0.188, 4.798, 27.672], [1.245, 1.471, 22.84], [3.132, 2.692, 22.605], [5.527, 7.032, 21.951], [1.939, 7.562, 25.912], [3.912, 3.686, 24.127], [7.188, 8.682, 26.201], [5.03, 10.263, 19.174], [0.79, 9.76, 19.118], [0.156, 4.074, 16.596], [3.659, 6.658, 18.3], [9.052, 1.249, 22.338], [3.179, 1.135, 21.113], [7.154, 6.262, 16.269], [4.892, 0.827, 20.636], [0.899, 9.795, 14.466], [2.471, 9.87, 19.022], [6.698, 1.623, 15.303], [6.497, 9.115, 18.536], [7.561, 6.135, 12.474], [7.803, 3.668, 19.28], [5.939, 2.824, 17.76], [3.91, 6.541, 23.867], [7.238, 1.963, 16.872], [9.102, 5.002, 19.929], [6.676, 1.476, 20.503], [0.059, 2.668, 17.635], [9.631, 1.33, 13.891], [9.027, 5.366, 14.48], [10.332, 3.228, 19.389], [2.425, 7.629, 17.638], [10.498, 9.433, 17.474], [9.161, 1.59, 17.141], [9.582, 10.157, 13.748], [5.952, 3.766, 19.602], [5.294, 7.888, 18.011], [8.648, 5.464, 16.302], [3.811, 6.855, 14.616], [3.485, 9.335, 12.506], [6.97, 0.287, 17.7], [7.321, 3.526, 23.978], [5.192, 1.9, 22.423], [7.095, 0.874, 23.751], [2.38, 6.136, 14.065], [8.031, 8.486, 17.652], [9.668, 7.591, 12.942], [2.733, 5.131, 18.675], [9.083, 5.579, 18.219], [0.178, 0.686, 20.045], [6.996, 8.723, 20.134], [5.384, 5.29, 18.968], [2.583, 10.218, 13.912], [3.405, 0.807, 14.907], [4.15, 6.192, 16.246], [3.398, 8.603, 14.849]]}, "structure_after_r2SCAN": {"cell_angstrom": [10.5, 10.5, 33.0], "elements": "O Si O O O O O O O O O O O Si Si Si O O Si Si O O O O Si Si O Si Si O Si O Si O O O O Si O Si Si O O O Si O O O O O Si O O O O O O O Si O Si O Si O O Si Si Si Si O O O Hf O O Hf Hf O O O O O O O O O O O O Hf O O O Hf O Hf O O O O O O Hf O Hf O O Hf Hf Hf O O Hf O O O Hf Hf O O O O Hf O Hf Hf O Hf O Hf O Hf O O Hf Hf O O O Hf O O O Hf O W O W O O O W O O O W O O O O W W O W O O O O O O W W O W W O O O O O O O O O O O O O W O O O", "tags": "011001110001000011001101111100011001001110000010100101100001111000110011111211222221112122211112112122211122112122221122112121221122211222111212111111111111111111111111111111111111111111111111", "positions_angstrom": [[9.02, 7.674, 6.152], [10.007, 8.292, 11.44], [3.423, 7.704, 10.582], [6.569, 7.898, 8.762], [5.704, 0.952, 7.804], [8.877, 9.833, 15.363], [10.22, 9.83, 11.916], [2.323, 1.749, 9.892], [7.184, 9.766, 6.214], [5.627, 4.313, 5.586], [6.888, 3.154, 7.47], [1.292, 3.271, 11.75], [9.786, 10.264, 6.112], [10.114, 6.482, 6.49], [3.222, 9.884, 6.432], [6.782, 3.162, 5.842], [-0.116, 6.048, 20.364], [10.185, 5.248, 12.288], [4.653, 4.762, 6.852], [9.652, 3.538, 6.126], [5.785, 6.163, 10.563], [0.742, 7.65, 10.662], [3.261, 10.345, 7.984], [5.676, 2.388, 9.882], [6.126, 6.791, 12.04], [2.063, 6.954, 10.036], [2.029, 9.754, 10.173], [9.089, 6.124, 13.061], [9.175, 4.836, 8.748], [6.327, 1.685, 5.352], [5.993, 0.391, 6.28], [7.28, 10.052, 10.293], [3.422, 9.304, 10.884], [0.166, 2.249, 5.985], [3.303, 5.57, 6.427], [7.871, 9.826, 12.985], [5.41, 5.811, 7.817], [2.508, 6.942, 6.844], [4.447, 10.478, 10.358], [5.019, 1.402, 11.008], [7.788, 8.78, 9.44], [2.224, 7.022, 8.436], [3.272, 8.268, 6.352], [9.987, 6.098, 8.082], [8.67, 9.215, 6.642], [1.891, 0.118, 5.811], [8.709, 7.963, 10.505], [4.352, 3.371, 7.688], [6.013, 0.794, 12.124], [10.084, 5.055, 5.68], [0.534, 0.724, 6.514], [9.982, 4.299, 10.019], [1.067, 7.062, 6.132], [1.952, 0.933, 12.577], [7.78, 4.178, 16.507], [8.748, 9.251, 8.264], [8.274, 3.358, 5.27], [9.363, 3.619, 7.71], [5.638, 2.512, 8.277], [3.92, 2.326, 11.76], [6.768, 9.89, 11.832], [5.055, 6.491, 13.259], [0.595, 4.589, 11.152], [4.597, 10.316, 5.712], [0.81, 0.624, 8.144], [6.348, 6.304, 9.017], [2.334, 2.094, 11.497], [9.134, 8.966, 16.728], [2.168, 0.381, 9.034], [7.698, 5.417, 9.012], [6.056, 8.424, 11.89], [1.864, 5.435, 10.555], [-0.048, 8.403, 22.16], [6.786, 6.45, 23.624], [8.587, 9.377, 22.021], [1.569, 1.313, 27.302], [1.64, 10.778, 23.685], [10.107, 4.063, 24.054], [3.318, 7.712, 27.734], [3.318, 10.519, 27.675], [6.817, 10.521, 27.682], [6.82, 2.462, 27.733], [3.319, 5.27, 27.68], [6.798, 9.296, 23.936], [5.978, 4.478, 21.332], [4.212, 3.049, 19.736], [8.558, 5.316, 25.726], [1.582, 7.118, 22.068], [8.567, 8.038, 25.919], [8.568, 1.316, 27.305], [5.067, 10.564, 25.721], [9.606, 7.486, 16.344], [9.231, 7.014, 22.916], [4.877, 0.596, 23.737], [3.398, 9.545, 24.012], [1.569, 6.564, 27.307], [-0.028, 8.784, 20.115], [3.536, 5.027, 21.785], [8.557, 10.565, 25.721], [7.709, 6.638, 20.697], [6.816, 5.272, 27.688], [5.067, 5.316, 25.726], [5.07, 1.314, 27.306], [1.273, 3.995, 21.458], [4.822, 5.662, 23.459], [4.728, 10.279, 21.828], [3.318, 2.46, 27.732], [-0.181, 3.9, 26.207], [-0.286, 2.72, 21.471], [3.352, 8.246, 22.356], [1.566, 5.312, 25.724], [1.201, 2.056, 17.652], [3.32, 9.15, 26.204], [1.569, 2.785, 25.915], [5.069, 8.037, 25.921], [1.566, 10.56, 25.719], [1.991, 5.701, 20.721], [8.644, 5.247, 23.672], [-0.184, 10.52, 27.672], [-0.181, 7.712, 27.732], [3.161, 1.568, 23.993], [-0.189, 9.645, 23.953], [-0.181, 9.149, 26.203], [8.664, 4.228, 21.648], [6.818, 3.905, 26.21], [8.37, 10.598, 23.593], [6.82, 7.714, 27.735], [3.319, 3.901, 26.206], [3.238, 7.55, 20.05], [6.938, 2.819, 22.334], [-0.18, 2.461, 27.732], [8.567, 6.566, 27.31], [5.071, 2.788, 25.921], [1.675, 9.608, 22.086], [7.07, 7.905, 22.342], [5.07, 6.565, 27.31], [8.569, 2.789, 25.918], [-0.183, 5.27, 27.678], [0.929, 1.919, 22.841], [2.812, 3.139, 22.606], [5.172, 7.486, 21.945], [1.568, 8.034, 25.917], [3.561, 4.142, 24.123], [6.818, 9.154, 26.207], [4.753, 10.674, 19.136], [0.498, 10.206, 19.184], [-0.029, 4.479, 16.693], [3.449, 7.005, 18.324], [8.706, 1.7, 22.351], [2.86, 1.575, 21.066], [7.02, 6.696, 15.989], [4.565, 1.245, 20.607], [0.804, 9.888, 14.419], [2.185, 10.17, 19.134], [6.529, 2.052, 15.291], [6.231, 9.534, 18.51], [7.565, 6.184, 12.484], [7.511, 4.056, 19.257], [5.651, 3.222, 17.711], [3.534, 7.0, 23.858], [7.005, 2.387, 16.879], [8.754, 5.437, 19.952], [6.343, 1.925, 20.479], [-0.183, 3.076, 17.724], [9.548, 1.473, 13.659], [9.075, 5.573, 14.549], [10.022, 3.668, 19.445], [2.328, 7.967, 17.479], [10.265, 9.84, 17.518], [8.927, 2.01, 17.185], [9.531, 10.291, 13.685], [5.654, 4.153, 19.566], [5.072, 8.272, 17.976], [8.473, 5.87, 16.299], [3.752, 6.788, 14.609], [3.506, 9.416, 12.481], [6.727, 0.714, 17.693], [6.948, 3.992, 23.959], [4.85, 2.327, 22.39], [6.742, 1.336, 23.754], [2.395, 5.919, 14.076], [7.779, 8.906, 17.616], [9.702, 7.634, 12.911], [2.446, 5.523, 18.696], [8.707, 6.026, 18.225], [-0.084, 1.15, 20.11], [6.716, 9.149, 20.111], [5.111, 5.694, 18.919], [2.528, 10.2, 13.898], [3.365, 0.733, 14.936], [4.065, 6.294, 16.279], [3.203, 8.514, 14.73]]}, "notes_on_the_results": {"note": "This is one small cell. Its step scatters from cell to cell by 0.6 to 1.2 V, depending on the layer, so only the mean of many is a prediction. A state's shares are as the DFT code divides it among the atoms, and another division would give other shares. In 25 of the 108 cells in the mean, cutting 3 bonds or fewer would part the two films. The other 83 have a mean shift of −0.36 ± 0.10 V."}, "run_times": ["melt and quench of 2 cells with the learned potential PET-MAD, 64 runs (192 atoms): 2,823 to 6,207 s each on 4 vCPUs (AMD EPYC, Intel Xeon).", "r²SCAN relaxation, 128 runs (192 atoms): 179 to 1,510 s each on 16 vCPUs (AMD EPYC, Intel Xeon).", "HSE06 single point, 4 runs (192 atoms): 663 to 1,367 s each on 16 vCPUs (AMD EPYC, Intel Xeon)."]}